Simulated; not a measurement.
{"material": "amorphous Zn₅₉In₄₁ oxide", "family": "amorphous oxide semiconductors", "design": {"base": "In", "second": "Zn", "second_percent": 59, "third": null, "third_percent": 0, "fourth": null, "fourth_percent": 0}, "nominal_atomic_percent": {"In": 18.59, "O": 54.65, "Zn": 26.76}, "method": "The learned potential PET-MAD-S 1.6 cooled 6 melts of about 97 atoms (starting temperature 2800 to 3500 K) at 64 to 190 K/ps, with its pressure corrected to DFT's, to 45% of their starting temperature, and then to 300 K in a few ps. r²SCAN+rVV10 then relaxed each glass's atoms and volume at 0 K. Springs kept the hot anions from pairing. So fast a quench leaves more disorder than a real glass has, and the composition may really crystallise or unmix. VASP then calculated the cells in r²SCAN+rVV10 at one k-point, without spin. A cell counts as relaxed if no force is over 0.15 eV/Å. A learned potential proposes how the ions follow a strain or a field, and directions in which it slides are pinned. That can leave one cell's modulus a fifth too high. The moduli are Voigt's averages, an upper bound. Neighbours are counted within 1.32 times the cation's usual distance to its three nearest anions, and their means are over the cations. The mean bond length averages each kind of bond's median. The formation energy is from the elements' crystals and molecules, whose runs had their own cutoff and k-meshes, with no correction. The electrons' responses are plain r²SCAN's. ε∞ is from our DFT code, by perturbation theory on a 3×3×3 mesh, with the cells as VASP had relaxed them. The ions' part of κ is VASP's, with Born charges from a finite field at one k-point. The spectrum is VASP's, of independent electrons on a 3×3×3 mesh, with the empty bands raised by HSE06's shift. Tauc's line is fitted where α is 30,000 to 200,000 per cm, and no gap is given where it ends well below the cells' lowest transitions. The index is at 633 nm, from our DFT code's ε∞, with that spectrum's dispersion.", "check_against_measurements": {"summary": "Against measurements on dense films and bulk glasses of oxides and oxynitrides, this method's mean error, and its root-mean-square error in a change, were: density 1% low and 5% (45 cases); Young's modulus 18% low and 21% (29 cases); index 1% high and 3% (34 cases); dielectric constant κ 3% low and 37% (76 cases); Tauc gap 13% low and 23% (31 cases, and 1 with no value). Over amorphous materials of all sorts, they were 1% high and 2% for 50 bond lengths, and 1% high and 13% for 53 coordination numbers. No formation energy or thermal conductivity was compared. Those cases had ε∞ from VASP's finite field at one k-point, so the index and κ with our DFT code's ε∞ haven't been compared with measurements.", "properties": {"density": {"bar": "met", "least_change_taken_as_resolved": "12%"}, "Young's modulus": {"bar": "missed, with an error in a change of 21% (23% among films), against a bar of 11% and 64% for predicting no change", "least_change_taken_as_resolved": "26%"}, "refractive index": {"bar": "missed, with an error in a change of 4.1% among films, against a bar of 3.5% and 19% for predicting no change", "least_change_taken_as_resolved": "7%"}, "dielectric constant κ": {"bar": "missed, with an error in a change of 37% (45% among films), against a bar of 15% and 90% for predicting no change", "least_change_taken_as_resolved": "57%"}, "mean bond length": {"bar": "missed, with an error in a change of 2.7% among films, against a bar of 2% and 22% for predicting no change", "least_change_taken_as_resolved": "4%"}, "mean coordination number": {"bar": "missed, with an error in a change of 13% (15% among films), against a bar of 10% and 69% for predicting no change", "least_change_taken_as_resolved": "17%"}}}, "caution": "Some of these results are doubtful; see the notes after them.", "density_g_per_cm3": {"mean": 6.167, "standard_error": 0.024, "cells": 5}, "youngs_modulus_gpa": {"mean": 100.543, "standard_error": 1.37, "cells": 5}, "refractive_index": {"mean": 2.23, "standard_error": 0.008, "cells": 3}, "static_dielectric_constant": {"mean": 14.006, "standard_error": 0.83, "cells": 3}, "mean_coordination": {"mean": 4.691, "standard_error": 0.033, "cells": 5}, "mean_bond_length_angstrom": {"mean": 2.063, "standard_error": 0.001, "cells": 5}, "formation_energy_ev_per_atom": {"mean": -1.635, "standard_error": 0.002, "cells": 5}, "reuss_lower_bound_on_youngs_modulus_gpa": 96.752, "neighbours": {"In": {"O": {"number": 5.389, "median_distance_angstrom": 2.149}}, "O": {"In": {"number": 1.83, "median_distance_angstrom": 2.149}, "Zn": {"number": 2.064, "median_distance_angstrom": 1.987}}, "Zn": {"O": {"number": 4.208, "median_distance_angstrom": 1.987}}}, "notes_on_the_results": {"remarks": ["1 of the 6 melts showed Bragg peaks at first, and ended amorphous only when cooled again, faster.", "1 of the 6 melts ended with crystallites or stacked layers, and is left out.", "HSE06's highest filled and lowest empty levels at Γ, which may be a defect's, lie 2.02, 2.10, 2.11 eV apart in the cells. It puts the six levels on each side of the gap 1.19 eV further apart, on average, than r²SCAN does.", "No Tauc gap is given, since the fitted line ends below the cells' lowest transitions.", "The cells' own indices are 2.243, 2.217, 2.231, and those cells' mean density is 6.198 g/cm³."]}, "run_times": ["r²SCAN response to a field in our DFT code, 4 runs (97 atoms): 29 to 43 s each on one H100."]}